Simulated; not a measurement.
{"property": "core-level binding energies and their shifts (XPS)", "surface": "bare RuAl(110)", "species": "Sn(NMe2)4 (tetrakis(dimethylamido)tin), after a reaction on the surface. It is split into C6H18N3Sn (bonded to the surface's Al and Ru) and C2H6N (bonded to the surface's Al and Ru). Within the adsorbate 1 Sn–N bond opened.", "structure_from": "r²SCAN+rVV10 in our DFT code relaxed it, after a search with a learned potential. That search was for the whole adsorbate and met this product on the way, so other products may lie lower, and the barrier to it wasn't calculated. In that functional it lies at -4.27 eV from the clean slab and the free adsorbate.", "series": ["Core levels of the products of the adsorption of the compounds M(NMe2)4 on bare RuAl(110), changing the central atom M", "Core levels of the products of the adsorption of Sn(NMe2)4 on bare silicides and aluminides, changing the compound"], "slab": "The slab was cut from the bulk crystal, with 4 atomic layers. The lowest 2 are held at the bulk's places. Here its cell has 32 Ru, 32 Al, Sn, 8 C, 4 N and 24 H in all, on 1.00 nm², which makes 1.00 of the added species per nm².", "definition": "A binding energy is the energy that takes one electron out of that atom's core shell, with the other electrons relaxed and the nuclei held, as in the main line of an X-ray photoelectron spectrum (XPS). It counts from the Fermi level. For a shift from a gas, the clean face's work function is added. A shift is this line less the other, so that a positive one is a higher binding energy. Its initial-state part is the change in the depth of the shell's Kohn–Sham level without a hole, and its final-state part is the rest, which is negative where the hole is better screened. Satellites, multiplets and vibrations are left out.", "method": "Plane-wave PAW DFT in VASP 6.6.1, in r²SCAN, RPBE and PBEsol, all on that one structure, with a cutoff of 450 eV, real-space projectors, Gaussian smearing of 0.15 eV, a Γ-centred 3×3 mesh, and the Coulomb kernel cut off across the vacuum. The PAW files are Ru, Al_GW, Sn_d, C, N_GW and H. Each energy is the difference of two self-consistent total energies, with and without the hole (ΔSCF). The hole is spherical and has no spin, and the rest of the core is frozen. The runs have no spin. The electron goes to the Fermi level. Our own classical correction, for a charge and its mirror image with the calculated dipole, takes out the repulsion of the hole's periodic images. Charges are Bader's, from critic2, and count the hole's own. They're only a rough guide to a shift, since a hole makes its atom's basin swell, and the border between two atoms of one element moves easily. So a species' gain of Bader electrons overstates what the hole draws from the slab, most of all where its atom is bonded to the surface. A bond here is a distance within about 0.4 Å of the sum of two covalent radii.", "scale": "The calculation gives only differences, so each functional is made to match one measured line of each element, which no shift depends on: Sn 3d5/2 at 484.9 eV from the Fermi level in white tin (as given by the X-Ray Data Booklet); N 1s at 405.52 eV in NH3 gas (as given by Jana and Herbert, 2023); C 1s at 290.84 eV in CH4 gas (as given by Wang and Chong, 2025); Ru 3d5/2 at 280 eV from the Fermi level in ruthenium (as given by the X-Ray Data Booklet); Al 2p3/2 at 72.7 eV from the Fermi level in aluminium (as given by Preobrajenski et al., 2021).", "known_errors": "Our lab check was on faces of metals, clean and with atoms or small molecules. r²SCAN missed 19 measured shifts of the substrate's own top atoms by 0.07 eV on average, or 20% of their mean size (RPBE by 0.06 eV and PBEsol by 0.06 eV), and by 0.1 at most, and had the right sign in 15 of the 15 of 0.2 eV or more. It missed 34 binding energies by 0.20 eV on average, or 0.05% (RPBE by 0.26 eV and PBEsol by 0.27 eV), and by 0.7 at most. In a change of those from one species or surface to another it missed by 0.29 eV, or 23% of the changes' mean size. That met our own marks. It had no case like this one, with such a species on this sort of substrate, so these values' errors may be larger. The scale of Sn, Ru and Al is set in a metallic crystal, and carries over to other materials less well. On such scales r²SCAN's binding energies of gases were off from measurements by -0.1 to +0.1 eV for Sn, -1.2 to -0.3 eV for Ti, -1.1 to -0.3 eV for Cr, +0.3 to +0.4 eV for Fe and +0.2 to +0.9 eV for Co (at most 0.3%), and no other element was tested. A distance between such a line and another element's has that error too, and shifts between like compounds should be surer. On the molecules by which we chose the PAW files, r²SCAN's shifts differed on average from those of all-electron PySCF, whose whole core relaxes, by 0.03 eV for Sn (1%; 5 molecules; 0.17 eV in the final-state part alone), 0.04 eV for N (1%; 8 molecules; 0.02 eV in the final-state part alone), 0.05 eV for C (1%; 10 molecules; 0.03 eV in the final-state part alone), 0.34 eV for Ru (5%; 3 molecules; 0.07 eV in the final-state part alone) and 0.15 eV for Al (6%; 6 molecules; 0.09 eV in the final-state part alone). In tests on Al, Cu or Ru, a line moved by 0.02 eV on average and 0.07 at most with the holes twice as far apart, at the same coverage (6 holes, in PBEsol); by 0.01 eV on average and 0.02 at most with a finer k-mesh (6 holes, in PBEsol); by 0.04 eV on average and 0.14 at most with a cutoff of 600 eV and exact projectors (6 holes, in r²SCAN). At the top of a tall species the holes' distance moved one by 0.11 eV. No thicker slab of a metal was tested. No shift of a surface species from a free molecule was checked against measurements, and such a one also has the error of the face's vacuum level. The lines are for this coverage, and include the field of the species in the other cells. In three PBEsol tests outside metals, a quarter of the coverage moved a line by 0.14 to 0.37 eV, or 14 to 27% of the species' change to the vacuum level. A line also depends on its structure: bonds 0.02 Å shorter moved one molecule's Hf 4f by 0.22 eV.", "not_calculated": "The lines of 1 further sort of atom in or beside the species.", "substrate": {"about": "Its own lines are of a hole in a supercell of 128 atoms of the bulk crystal, at the slab's calculated lattice. The scales' crystals have lattices of their own, so even a pure metal's line can differ a little from the one that sets its scale.", "binding_energy_eV": {"Ru 3d5/2": {"r²SCAN": 278.67, "RPBE": 278.71, "PBEsol": 278.68}, "Al 2p3/2": {"r²SCAN": 71.62, "RPBE": 71.71, "PBEsol": 71.67}}, "clean_face's_work_function_eV": {"r²SCAN": 4.75, "RPBE": 4.58, "PBEsol": 4.8}, "work_function_with_the_species_in_r²SCAN_eV": 3.78}, "lines": [{"line": "Sn 3d5/2", "atom": "Sn1", "which_is": "Sn in C6H18N3Sn, bonded to 3 N, and to Ru of the surface", "atoms_like_it_with_itself": 1, "bond_lengths_ang": {"N": [2.05, 2.06, 2.29], "surface Ru": [2.53]}, "height_over_the_clean_face's_outermost_heavy_atom_ang": 2.5, "binding_energy_eV": {"r²SCAN": 485.31, "RPBE": 485.26, "PBEsol": 485.22}, "shifts": [{"from": "free Sn(NMe2)4's Sn bonded to 4 N", "eV": {"r²SCAN": -1.42, "RPBE": -1.48, "PBEsol": -1.31}, "initial-state_part_in_r²SCAN_eV": 0.73, "final-state_part_in_r²SCAN_eV": -2.15}], "in_r²SCAN": {"bader_charge_without_and_with_the_hole_e": [1.47, 1.54], "species'_gain_of_bader_electrons_with_the_hole": 0.83, "correction_for_the_hole's_images_already_included_eV": -0.02}}, {"line": "N 1s", "atom": "N2", "which_is": "N in C2H6N, bonded to 2 C, and to Al and Ru of the surface", "atoms_like_it_with_itself": 1, "bond_lengths_ang": {"C": [1.46, 1.47], "surface Al": [1.96], "surface Ru": [2.21]}, "height_over_the_clean_face's_outermost_heavy_atom_ang": 1.7, "binding_energy_eV": {"r²SCAN": 398.18, "RPBE": 398.22, "PBEsol": 398.39}, "shifts": [{"from": "free Sn(NMe2)4's N bonded to 2 C and Sn", "eV": {"r²SCAN": -0.46, "RPBE": -0.52, "PBEsol": -0.36}, "initial-state_part_in_r²SCAN_eV": 1.8, "final-state_part_in_r²SCAN_eV": -2.26}], "in_r²SCAN": {"bader_charge_without_and_with_the_hole_e": [-1.35, -1.26], "species'_gain_of_bader_electrons_with_the_hole": 0.58, "correction_for_the_hole's_images_already_included_eV": -0.01}}, {"line": "C 1s", "atom": "C3", "which_is": "C in C2H6N, bonded to 3 H and N, and to Ru of the surface", "atoms_like_it_with_itself": 1, "bond_lengths_ang": {"H": [1.09, 1.1, 1.15], "N": [1.46], "surface Ru": [2.59]}, "height_over_the_clean_face's_outermost_heavy_atom_ang": 2.4, "binding_energy_eV": {"r²SCAN": 285.31, "RPBE": 285.3, "PBEsol": 285.32}, "shifts": [{"from": "free Sn(NMe2)4's C bonded to 3 H and N", "eV": {"r²SCAN": -0.91, "RPBE": -1.0, "PBEsol": -0.83}, "initial-state_part_in_r²SCAN_eV": 1.79, "final-state_part_in_r²SCAN_eV": -2.7}], "in_r²SCAN": {"bader_charge_without_and_with_the_hole_e": [0.34, -0.77], "species'_gain_of_bader_electrons_with_the_hole": 0.6, "correction_for_the_hole's_images_already_included_eV": -0.01}}, {"line": "N 1s", "atom": "N4", "which_is": "N in C6H18N3Sn, bonded to 2 C and Sn, and to Al of the surface", "atoms_like_it_with_itself": 1, "bond_lengths_ang": {"C": [1.47, 1.47], "Sn": [2.29], "surface Al": [2.05]}, "height_over_the_clean_face's_outermost_heavy_atom_ang": 2.3, "binding_energy_eV": {"r²SCAN": 397.98, "RPBE": 398.01, "PBEsol": 398.15}, "shifts": [{"from": "free Sn(NMe2)4's N bonded to 2 C and Sn", "eV": {"r²SCAN": -0.65, "RPBE": -0.73, "PBEsol": -0.6}, "initial-state_part_in_r²SCAN_eV": 1.55, "final-state_part_in_r²SCAN_eV": -2.2}], "in_r²SCAN": {"bader_charge_without_and_with_the_hole_e": [-1.38, -1.28], "species'_gain_of_bader_electrons_with_the_hole": 0.58, "correction_for_the_hole's_images_already_included_eV": -0.02}}, {"line": "N 1s", "atom": "N5", "which_is": "N in C6H18N3Sn, bonded to 2 C and Sn", "atoms_like_it_with_itself": 2, "bond_lengths_ang": {"C": [1.44, 1.44], "Sn": [2.06]}, "height_over_the_clean_face's_outermost_heavy_atom_ang": 3.8, "binding_energy_eV": {"r²SCAN": 397.62, "RPBE": 397.64, "PBEsol": 397.79}, "shifts": [{"from": "free Sn(NMe2)4's N bonded to 2 C and Sn", "eV": {"r²SCAN": -1.01, "RPBE": -1.1, "PBEsol": -0.96}, "initial-state_part_in_r²SCAN_eV": 0.76, "final-state_part_in_r²SCAN_eV": -1.77}], "in_r²SCAN": {"bader_charge_without_and_with_the_hole_e": [-1.29, -1.2], "species'_gain_of_bader_electrons_with_the_hole": 0.65, "correction_for_the_hole's_images_already_included_eV": -0.09}}, {"line": "C 1s", "atom": "C6", "which_is": "C in C6H18N3Sn, bonded to 3 H and N", "atoms_like_it_with_itself": 5, "bond_lengths_ang": {"H": [1.1, 1.11, 1.11], "N": [1.44]}, "height_over_the_clean_face's_outermost_heavy_atom_ang": 3.4, "binding_energy_eV": {"r²SCAN": 285.08, "RPBE": 285.06, "PBEsol": 285.03}, "shifts": [{"from": "free Sn(NMe2)4's C bonded to 3 H and N", "eV": {"r²SCAN": -1.14, "RPBE": -1.24, "PBEsol": -1.11}, "initial-state_part_in_r²SCAN_eV": 0.96, "final-state_part_in_r²SCAN_eV": -2.1}], "in_r²SCAN": {"bader_charge_without_and_with_the_hole_e": [0.36, -0.74], "species'_gain_of_bader_electrons_with_the_hole": 0.55, "range_of_the_like_atoms'_initial-state_shifts_from_this_one_eV": [-0.08, 0.11], "correction_for_the_hole's_images_already_included_eV": -0.06}}, {"line": "C 1s", "atom": "C7", "which_is": "C in C6H18N3Sn, bonded to 3 H and N", "atoms_like_it_with_itself": 1, "bond_lengths_ang": {"H": [1.09, 1.1, 1.13], "N": [1.47]}, "height_over_the_clean_face's_outermost_heavy_atom_ang": 2.6, "binding_energy_eV": {"r²SCAN": 285.18, "RPBE": 285.15, "PBEsol": 285.14}, "shifts": [{"from": "free Sn(NMe2)4's C bonded to 3 H and N", "eV": {"r²SCAN": -1.05, "RPBE": -1.16, "PBEsol": -1.01}, "initial-state_part_in_r²SCAN_eV": 1.5, "final-state_part_in_r²SCAN_eV": -2.55}], "in_r²SCAN": {"bader_charge_without_and_with_the_hole_e": [0.26, -0.83], "species'_gain_of_bader_electrons_with_the_hole": 0.56, "correction_for_the_hole's_images_already_included_eV": -0.02}}, {"line": "C 1s", "atom": "C8", "which_is": "C in C2H6N, bonded to 3 H and N", "atoms_like_it_with_itself": 1, "bond_lengths_ang": {"H": [1.09, 1.1, 1.1], "N": [1.47]}, "height_over_the_clean_face's_outermost_heavy_atom_ang": 2.8, "binding_energy_eV": {"r²SCAN": 285.13, "RPBE": 285.11, "PBEsol": 285.09}, "shifts": [{"from": "free Sn(NMe2)4's C bonded to 3 H and N", "eV": {"r²SCAN": -1.09, "RPBE": -1.2, "PBEsol": -1.06}, "initial-state_part_in_r²SCAN_eV": 1.15, "final-state_part_in_r²SCAN_eV": -2.24}], "in_r²SCAN": {"bader_charge_without_and_with_the_hole_e": [0.33, -0.77], "species'_gain_of_bader_electrons_with_the_hole": 0.58, "correction_for_the_hole's_images_already_included_eV": -0.02}}, {"line": "Ru 3d5/2", "atom": "Ru9", "which_is": "surface Ru bonded to H, 6 Al and 4 Ru, and to C of the species", "atoms_like_it_with_itself": 1, "bond_lengths_ang": {"H": [1.86], "Al": [2.49, 2.57, 2.57, 2.57, 2.61, 2.75], "Ru": [2.89, 2.93, 2.97, 3.0], "species C": [2.59]}, "height_over_the_clean_face's_outermost_heavy_atom_ang": 0.0, "binding_energy_eV": {"r²SCAN": 278.57, "RPBE": 278.62, "PBEsol": 278.61}, "shifts": [{"from": "the substrate's own line", "eV": {"r²SCAN": -0.1, "RPBE": -0.09, "PBEsol": -0.07}, "initial-state_part_in_r²SCAN_eV": -0.03, "final-state_part_in_r²SCAN_eV": -0.07}], "in_r²SCAN": {"bader_charge_without_and_with_the_hole_e": [-1.63, -1.5], "correction_for_the_hole's_images_already_included_eV": 0.0}}, {"line": "Al 2p3/2", "atom": "Al10", "which_is": "surface Al bonded to 6 Ru and 3 Al, and to N of the species", "atoms_like_it_with_itself": 1, "bond_lengths_ang": {"Ru": [2.5, 2.57, 2.58, 2.63, 2.63, 2.75], "Al": [2.94, 2.98, 3.01], "species N": [1.96]}, "height_over_the_clean_face's_outermost_heavy_atom_ang": 0.1, "binding_energy_eV": {"r²SCAN": 72.07, "RPBE": 72.14, "PBEsol": 72.1}, "shifts": [{"from": "the substrate's own line", "eV": {"r²SCAN": 0.45, "RPBE": 0.43, "PBEsol": 0.43}, "initial-state_part_in_r²SCAN_eV": 0.47, "final-state_part_in_r²SCAN_eV": -0.02}], "in_r²SCAN": {"bader_charge_without_and_with_the_hole_e": [1.98, 0.81], "correction_for_the_hole's_images_already_included_eV": 0.0}}, {"line": "Ru 3d5/2", "atom": "Ru11", "which_is": "surface Ru bonded to 6 Al and 4 Ru, and to N of the species", "atoms_like_it_with_itself": 1, "bond_lengths_ang": {"Al": [2.58, 2.58, 2.61, 2.63, 2.63, 2.7], "Ru": [2.89, 2.99, 3.07, 3.08], "species N": [2.21]}, "height_over_the_clean_face's_outermost_heavy_atom_ang": 0.1, "binding_energy_eV": {"r²SCAN": 278.73, "RPBE": 278.75, "PBEsol": 278.75}, "shifts": [{"from": "the substrate's own line", "eV": {"r²SCAN": 0.06, "RPBE": 0.05, "PBEsol": 0.07}, "initial-state_part_in_r²SCAN_eV": 0.19, "final-state_part_in_r²SCAN_eV": -0.13}], "in_r²SCAN": {"bader_charge_without_and_with_the_hole_e": [-1.3, -1.21], "correction_for_the_hole's_images_already_included_eV": 0.0}}, {"line": "Ru 3d5/2", "atom": "Ru12", "which_is": "surface Ru bonded to 6 Al and 4 Ru, and to Sn of the species", "atoms_like_it_with_itself": 1, "bond_lengths_ang": {"Al": [2.5, 2.57, 2.57, 2.58, 2.59, 2.63], "Ru": [2.89, 2.96, 2.97, 3.02], "species Sn": [2.53]}, "height_over_the_clean_face's_outermost_heavy_atom_ang": 0.0, "binding_energy_eV": {"r²SCAN": 278.8, "RPBE": 278.82, "PBEsol": 278.79}, "shifts": [{"from": "the substrate's own line", "eV": {"r²SCAN": 0.13, "RPBE": 0.11, "PBEsol": 0.11}, "initial-state_part_in_r²SCAN_eV": 0.12, "final-state_part_in_r²SCAN_eV": 0.01}], "in_r²SCAN": {"bader_charge_without_and_with_the_hole_e": [-2.04, -1.9], "correction_for_the_hole's_images_already_included_eV": 0.0}}], "agreement_of_the_functionals": {"shifts_whose_sign_they_agree_on": 10, "shifts_whose_sign_they_disagree_on": 0, "other_shifts_within_0.1_eV_of_zero_in_one_or_more": 2, "their_mean_span": "0.11 eV, or 15% of the shifts' mean size"}, "clean_face's_top_atoms'_binding_energies_in_r²SCAN_eV": ["Ru bonded to 6 Al and 4 Ru, 0.0 Å deep: 278.53", "Al bonded to 6 Ru and 4 Al, 0.0 Å deep: 71.71", "Al bonded to 8 Ru and 6 Al, 2.1 Å deep: 71.68", "Ru bonded to 8 Al and 6 Ru, 2.1 Å deep: 278.81"], "structure": {"about": "In Å, with z along the outward normal. The atoms with lines are numbered, and the rest of the species and the slab's nearest atoms follow.", "cell_ang": [[11.907, 0.0, 0.0], [-5.954, 8.42, 0.0], [0.0, 0.0, 23.0]], "atoms": ["Sn1 0.00 0.00 0.00", "N2 -3.87 5.07 -0.73", "C3 -5.03 4.46 -0.10", "N4 -1.18 1.95 -0.18", "N5 -1.26 -0.91 1.36", "C6 -2.52 -1.42 0.90", "C7 -0.33 3.11 0.14", "C8 -3.05 5.68 0.33", "Ru9 -5.81 3.74 -2.46", "Al10 -4.33 6.06 -2.35", "Ru11 -2.93 3.88 -2.34", "Ru12 0.14 -0.36 -2.50", "H -5.42 5.11 0.70", "H -4.85 3.47 0.33", "H -5.99 4.43 -0.74", "H -2.20 6.21 -0.09", "H -2.67 4.93 1.04", "H -3.65 6.40 0.90", "C 1.20 1.09 2.62", "N 1.48 0.51 1.33", "C 2.84 0.71 0.91", "H 0.14 1.01 2.86", "H 1.48 2.16 2.66", "H 1.77 0.59 3.42", "H 3.55 0.25 1.62", "H 3.03 0.24 -0.07", "H 3.12 1.77 0.80", "C -0.76 -1.64 2.50", "H -3.33 -1.23 1.63", "H -2.83 -0.94 -0.05", "H -2.51 -2.51 0.70", "H -1.35 -1.42 3.41", "H 0.28 -1.39 2.71", "H -0.82 -2.74 2.36", "C -2.35 1.98 0.69", "H -3.03 1.16 0.44", "H -2.90 2.91 0.56", "H -2.07 1.87 1.75", "H 0.58 3.14 -0.54", "H 0.11 3.05 1.14", "H -0.88 4.05 0.05", "Al -1.40 1.75 -2.21", "Ru 0.14 3.87 -2.43", "Ru -2.79 8.11 -2.47", "Ru -2.83 -0.43 -2.47", "Al -7.28 1.73 -2.49", "Al -4.29 3.79 -4.53", "Al -1.36 -0.42 -4.59", "Al -7.29 3.81 -4.56", "Al 1.63 1.74 -2.52", "Al -4.30 1.66 -2.49", "Al 1.66 -0.39 -4.58", "Al -1.31 -2.51 -2.51", "Al -1.33 5.96 -2.53", "Ru -5.78 5.90 -4.54", "Ru -2.85 5.92 -4.53", "Al -1.36 3.82 -4.53", "Ru 0.12 1.71 -4.52", "Ru -5.79 1.71 -4.56", "Ru -8.78 3.82 -2.48", "Ru -2.79 1.70 -4.51", "Al 1.63 5.91 -2.47"]}, "run_times": ["the ground state of a slab in VASP, in PBEsol and then RPBE and then r²SCAN (101 atoms): 1,668 s on 16 vCPUs (AMD EPYC).", "a core hole of a slab in VASP, in PBEsol and then RPBE and then r²SCAN, 12 runs (101 atoms): 951 to 2,252 s each on 16 vCPUs (AMD EPYC, Intel Xeon)."]}